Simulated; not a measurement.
{"formula": "LaMoN3", "space_group": "R3c", "property": "spontaneous polarisation and its reversal", "method": {"name": "r²SCAN, with a search for a non-polar structure from which the Berry phase could be followed, at 0 K", "program": "The DFT code, with our own scripts for that search", "known_error": "In our tests on eight crystals a second program repeated the reference's energy within about 4 meV per atom, but those references all had sound paths to their crystals, and lay less than 200 meV per atom above them."}, "notes": ["The reference was relaxed with its symmetry held, and is given with its own axes, origin and order of sites.", "References were sought only in the crystal's primitive cell. An antipolar order that needs a larger cell wasn't tried, and could lie far lower, even below the crystal.", "The remaining notes are on the crystal's structure and ground state.", "The gap in r²SCAN is typically 20 to 30% too narrow, by our tests."], "caution": "Some of these results are doubtful; see the notes after them.", "values": {"spontaneous_polarisation_μC_per_cm2": null, "switching_barrier_upper_bound_meV_per_atom": null, "polar_well_depth_upper_bound_meV_per_atom": null, "ideal_switching_field_upper_bound_MV_per_cm": null, "reference_energy_above_the_crystal_meV_per_atom": 77.8, "reference_structure": {"space_group": "R-3c", "cell": {"a": 5.654, "c": 13.686}, "sites": [["La", "6a", 0, 0, 0.25], ["Mo", "6b", 0, 0, 0], ["N", "18e", 0.4511, 0, 0.25]]}}, "structure": {"cell": {"a": 5.694, "c": 14.031}, "sites": [["La", "6a", 0, 0, 0], ["Mo", "6a", 0, 0, 0.247], ["N", "18b", 0.1147, 0.335, 0.3561]], "relaxed_in": "r²SCAN", "starting_structure": "a calculated one from the Materials Project"}, "ground_state": {"method": "r²SCAN", "program": "dft", "energy_above_hull_meV_per_atom": 0, "magnetic_order": "none"}, "notes_on_the_results": {"notes": ["No polarisation or barrier is given. The reference is a non-polar structure halfway to the reversed crystal, but it has no gap, or one under 0.15 eV, in r²SCAN (whose gaps are usually too narrow). Each atom is taken straight to a nearby place of its kind in the reversed copy, so routes on which a group turns far, and most on which layers slide, aren't tried.", "Another reference, in space group Pm-3m, lies 97.2 meV per atom above the crystal. It gives no polarisation, since it has no gap, or one under 0.15 eV, in r²SCAN (whose gaps are usually too narrow).", "With no path to it, a reference this high says little of how firmly the crystal is polar, and no depth is given for the polar well.", "The search went on to far references, which take a large shear, or a shift of over 1.2 Å for some atom or 0.56 Å as a root mean square. Their paths' values are printed only for comparison, since a real crystal may well not switch by so long a route.", "A far one, in space group R-3c, lies 611 meV per atom above the crystal. Its unrelaxed path's barrier is 611 meV per atom, and it carries 134 μC/cm²."]}, "run_times": {"this_property": ["r²SCAN relaxation, 5 runs (10 atoms): from 7 s (100 k-points, 2 steps) to 11 s (4×4×4 k-mesh, 8 steps) on 4 vCPUs, summing to 42 s.", "r²SCAN relaxation (10 atoms, 7×7×7 k-mesh, 5 steps): 5 s on 16 vCPUs (AMD EPYC).", "r²SCAN single point, 3 runs (10 atoms): from 6 s to 13 s (both of those: 9×9×9 k-mesh) on 4 vCPUs, summing to 27 s.", "r²SCAN single point with band energies, 3 runs (10 atoms, 162 k-points): from 7 s (bands at 15 k-points) to 16 s (bands at 102 k-points) on 4 vCPUs, summing to 35 s.", "r²SCAN single point with Berry-phase polarisation, 10 runs (10 atoms, 8×8×8 k-mesh): 11 to 36 s each on 4 vCPUs, summing to 3.5 min.", "Together these used 22 vCPU-minutes."]}}